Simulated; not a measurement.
{"formula": "La2GaN3", "space_group": "C2/c", "property": "doping limits", "method": {"name": "r²SCAN supercells of the charged native defects, at one k-point, corrected for their size, and set against HSE06's band edges", "program": "VASP 6.6.1, with our DFT code for the band edges and the permittivity, and pydefect 0.10.1 for the correction", "known_error": "Where two crystals' limits differed by 0.75 eV or more, the one with the lower value had reached the higher measured carrier density in 26 of 26 p-type pairs, mostly against three oxides, and 36 of 47 n-type ones, and in wide gaps the limits can be too hopeful by 0.7 eV or more."}, "notes": ["The limits are from vacancies of La, Ga and N; interstitial La, Ga and N; the antisites N on La, N on Ga, La on N, Ga on N and Ga on La. Of the sites of N, only three were calculated. Net charges are in brackets, with any spin. With its electrons paired, each is taken at its usual charges, or, if it has none, at growing charges of both signs, up to one that is too great for it, and beyond 4 only as far as its ions' full charges lead. Unpaired electrons are tried where one of those states has a level for them. A listed state needn't be the defect's stable one anywhere in the gap, and at a high charge may include carriers that the host traps beside it. The supercell has 72 atoms, and its images lie 10.2 Å apart. There, at one mean-value k-point, away from Γ, VASP relaxed 161 defect structures with PBEsol, and then, with r²SCAN, each defect's best at each charge that it held. A relaxation stops, often at its first step in the second functional, once it is predicted to gain under 4 meV more in the first or 8 meV in the second, and that gain is counted. One that runs out of steps may have up to 50 meV left. The size correction (after Kumagai and Oba) uses a static permittivity of 35 to 42 by axis.", "A limit is the Fermi level at which the first of these native defects costs nothing, and says nothing of whether a dopant dissolves or is shallow.", "The remaining notes are on the crystal's structure and ground state.", "The gap in r²SCAN is typically 20 to 30% too narrow, by our tests."], "caution": "Some of these results are doubtful; see the notes after them.", "structure": {"cell": {"a": 5.714, "b": 10.932, "c": 11.993, "beta": 93.48}, "sites": [["La", "8f", 0.2391, 0.1053, 0.4252], ["La", "8f", 0.2395, 0.2068, 0.8491], ["Ga", "8f", 0.2308, 0.4985, 0.3372], ["N", "4e", 0, 0.5982, 0.25], ["N", "4e", 0, 0.9926, 0.25], ["N", "8f", 0.1741, 0.3229, 0.3703], ["N", "8f", 0.2176, 0.1005, 0.0286]], "relaxed_in": "r²SCAN", "starting_structure": "a calculated one from the Materials Project"}, "values": {"host_band_gap_eV": 2.63, "p_type_limit_above_valence_band_eV": 0.94, "n_type_limit_below_conduction_band_eV": null, "growth_for_these_limits": "the one that needs the least gas"}, "ground_state": {"method": "r²SCAN", "program": "our DFT code", "energy_above_hull_meV_per_atom": 0, "magnetic_order": "none"}, "notes_on_the_results": {"notes": ["Aligned by the mean electrostatic potential, HSE06's valence-band top lies 0.45 eV below r²SCAN's, and its conduction-band bottom 0.09 eV above r²SCAN's, whose gap is 2.08 eV with the supercell's settings. The chemical potentials are bounded by the crystal's competing phases, calculated in our DFT code with r²SCAN at 0 K, and by N₂ at 1000 K and 1 bar, with free energies from CODATA and the NIST-JANAF tables. Any lower form of its own formula is ignored.", "p-type limit: 0.94 eV, counted from the valence-band top into the gap. With the Fermi level there, the N vacancy (+) costs nothing. This is with chemical potentials, counted from the elements at 0 K, of −2.08 eV for La, −0.48 eV for Ga and −0.98 eV for N, in equilibrium with solid LaN from our own calculations and solid LaGaN (structure by analogy). By these energies the crystal can't form from N₂ at 1000 K and 1 bar (−1.03 eV for N), so the growth that needs the least of that gas is taken, whether or not it is the best. For p-type doping it is usually the worst. The limit depends on how stable solid LaN and solid LaGaN really are, for which only a predicted structure was used.", "In that growth, with the Fermi level at the valence-band top, the formation energies, in the order in which the donors would pin it, are −0.94 eV for the N vacancy (+), −2.73 eV for the N vacancy (3+), −1.81 eV for the N vacancy (2+, spin 1/2), −2.01 eV for Ga on N (4+), −1.85 eV for La on N (6+), −1.34 eV for Ga on N (5+, spin 1/2), −1.58 eV for Ga on N (6+), −0.54 eV for Ga on N (3+, spin 1/2), −0.53 eV for interstitial Ga (3+), −0.59 eV for La on N (5+, spin 1/2), −0.05 eV for interstitial N (3+), 0.21 eV for La on N (4+), 0.87 eV for interstitial La (3+), 0.89 eV for Ga on N (2+), 0.92 eV for interstitial N (2+, spin 1/2), 1.32 eV for interstitial Ga (2+, spin 1/2), 2.01 eV for N on Ga (3+, spin 1/2), 2.38 eV for La on N (3+, spin 1/2), 2.34 eV for N on Ga (2+), 3.83 eV for N on La (2+), 2.12 eV for interstitial N (+), 4.53 eV for La on N (2+), 2.71 eV for interstitial Ga (+), 4.13 eV for N on Ga (+, spin 1/2) and 4.81 eV for N on La (+, spin 1/2). Where a defect costs more at a greater charge, by these energies it never takes that charge with the Fermi level in the gap. Around the N vacancy (+), its 2 nearest Ga (at first 1.91 Å away) move about 0.2 Å inwards.", "n-type limit: not settled, since the atoms didn't settle around one form of N on La (6−), which might pin first. The structures that did settle put it at 0.07 eV or more, counted from the conduction-band bottom into the gap. With the Fermi level at that value, the Ga vacancy (3−) costs nothing. This is in the same growth. The limit depends on how stable solid LaN and solid LaGaN really are, for which only a predicted structure was used.", "In that growth, with the Fermi level at the conduction-band bottom, the formation energies, in the order in which the acceptors would pin it, are −0.21 eV for the Ga vacancy (3−), −0.14 eV for the La vacancy (3−), 0.95 eV for interstitial N (3−), 1.32 eV for N on La (4−), 1.13 eV for N on Ga (3−, spin 1/2), 2.54 eV for N on La (6−), 2.51 eV for N on Ga (5−, spin 1/2), 2.08 eV for N on Ga (4−), 1.06 eV for Ga on La (2−), 3.30 eV for N on Ga (6−), 1.73 eV for the N vacancy (3−), 1.79 eV for N on La (3−, spin 1/2), 3.00 eV for N on La (5−, spin 1/2), 1.53 eV for the Ga vacancy (2−, spin 1/2), 1.54 eV for the N vacancy (2−, spin 1/2), 1.71 eV for interstitial N (2−, spin 1/2), 3.68 eV for Ga on N (4−), 2.20 eV for N on Ga (2−), 3.72 eV for Ga on N (3−, spin 1/2), 1.38 eV for interstitial N (−), 1.52 eV for the N vacancy (−), 1.62 eV for Ga on La (−, spin 1/2), 3.33 eV for Ga on N (2−), 3.48 eV for N on La (2−), 10.21 eV for La on N (4−), 9.83 eV for La on N (3−, spin 1/2), 3.60 eV for N on Ga (−, spin 1/2), 3.62 eV for Ga on N (−, spin 1/2), 8.44 eV for La on N (2−), 4.53 eV for N on La (−, spin 1/2) and 8.52 eV for La on N (−, spin 1/2). Where a defect costs more at a greater charge, by these energies it never takes that charge with the Fermi level in the gap. Around the Ga vacancy (3−), its 4 nearest N (at first 1.91 to 1.99 Å away) move by up to 0.3 Å outwards.", "HSE06 often falls short in a gap this wide. DD-RSH-CAM, a hybrid whose exact exchange follows the crystal's screening in r²SCAN, puts the band edges 2.7 eV apart, by our DFT code and without spin–orbit coupling. With its edges in place of HSE06's, the same defects would give a p-type limit of 0.93 eV. In our tests on four oxides and nitrides, published n-type limits lay within about 0.2 eV of DD-RSH-CAM's, and three p-type ones between the two hybrids'.", "N on La (4+), N on La (3+), N on Ga (4+) and the La vacancy (2−) are left out, since each doesn't hold that charge here, and takes electrons from the valence band or from distant atoms. Whether a defect holds a charge was tested only in PBEsol or r²SCAN, so a state that is left out might be held with the Fermi level between r²SCAN's band edge and HSE06's. A hole or an electron in a wide orbital that is made of a band's own states is taken to move with that band's edge from r²SCAN to HSE06. The formation energies above include that change, which is 0.19 eV for the N vacancy (−), 0.19 eV for N on Ga (6−), 0.19 eV for La on N (4−) and 0.09 eV for La on N (3−, spin 1/2)."]}, "run_times": {"this_property": ["Our DFT code, r²SCAN single point (24 atoms, 30 k-points): 16 s on 4 vCPUs (AMD EPYC).", "Our DFT code, HSE06 single point with band energies (24 atoms, 30 k-points, bands at 3 k-points): 4.5 min on 16 vCPUs (AMD EPYC).", "Our DFT code, r²SCAN single point with band energies (24 atoms, 75 k-points, bands at 4 k-points): 12 s on 16 vCPUs (AMD EPYC).", "Our DFT code, r²SCAN DFPT Γ-point phonons, permittivity and Born charges with their ground state (24 atoms, 48 k-points, further k-points of its own for the field's response): 1.7 min on 16 vCPUs (AMD EPYC).", "pydefect, finite-size charge corrections, 217 runs: 2 to 4 s each on 4 vCPUs, summing to 8.8 min.", "Our DFT code, r²SCAN DFPT permittivity and Born charges with their ground state (24 atoms, 48 k-points, further k-points of its own for the field's response): 40 s on 16 vCPUs (AMD EPYC).", "Our DFT code, RPA@r²SCAN dielectric matrix at one q-point with its ground state (24 atoms, 3 k-points, 1,560 empty bands, 150 eV screening cutoff): 63 s on 16 vCPUs (AMD EPYC).", "Our DFT code, DD-RSH-CAM single point (24 atoms, 30 k-points): 2.9 min on 16 vCPUs (AMD EPYC).", "Our DFT code, DD-RSH-CAM's screened stand-in single point with band energies (24 atoms, 30 k-points, bands at 3 k-points): 5.6 min on 16 vCPUs (AMD EPYC).", "Its runs, timed or not, include those on the perfect crystal, and any on an element, but not those behind its hull of competing phases."]}}